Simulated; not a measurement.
{"formula": "Ti5Ge2Sb2", "space_group": "Cmce", "property": "Bader charges", "method": {"name": "r²SCAN, with Bader's analysis of the density", "program": "our DFT code", "known_error": "In our tests on over 100 crystals, our DFT code's and VASP's mean charges of an element differed by 0.01 e in the median, and by about 0.3 e at most, in perchlorates, where our DFT code's match a calculation with all the electrons."}, "notes": ["Sites are numbered by element in the order of the structure's list, and are given only where an element's atoms differ by 0.05 e or more.", "A Bader charge is not an oxidation state: in a salt it's usually smaller, and in an alloy it also counts how the atoms share the space.", "Our own script averages the atoms' charges, and gives any maximum of the density on a bond between two like atoms of a non-metal or metalloid to those atoms.", "Electrons between the atoms, as in an electride, count as an atom's unless the density has a maximum there.", "The values leave out spin–orbit coupling."], "values": {"mean_charges_e": {"Ti": 1.21, "Ge": -1.59, "Sb": -1.44}, "charges_of_unlike_sites_e": {"Ti1": 1.13, "Ti2": 1.24}, "mean_basin_volumes_Å3": {"Ti": 11.6, "Ge": 22.0, "Sb": 30.1}}, "structure": {"cell": {"a": 13.487, "b": 6.966, "c": 6.902}, "sites": [["Ti", "4a", 0, 0, 0], ["Ti", "16g", 0.1247, 0.1601, 0.3349], ["Ge", "8f", 0, 0.1348, 0.6329], ["Sb", "8d", 0.2069, 0, 0]], "relaxed_in": "r²SCAN", "starting_structure": "a calculated one from the Alexandria database"}, "ground_state": {"method": "r²SCAN", "program": "our DFT code", "energy_above_hull_meV_per_atom": 0, "magnetic_order": "none"}, "run_times": {"this_property": ["Our DFT code, r²SCAN single point with Bader charges (18 atoms, 300 k-points): 25 s on 16 vCPUs (Intel Xeon)."]}}